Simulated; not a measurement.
{"formula": "La3Rh4Sn4", "space_group": "Immm", "property": "relaxed structure and formation energy", "method": {"name": "r²SCAN", "program": "dft", "known_error": "On alloys and other crystals with few anions or none in our tests, it missed measured formation enthalpies by 0.05 eV per atom and volumes by 1.5% on average. Its competing phases and elements may have used any of our builds. Put on one zero, their energies agreed within 0.13 meV per atom in nine of ten, but about one magnetic run in fifty ended in another state."}, "notes": ["A learned potential took the relaxation's first steps, and DFT finished it. No distortion of lower symmetry was looked for, except any that an order of spins or orbitals brings, so the crystal may be unstable against one.", "The values with spin–orbit coupling rest on a further run, with no atom moved. All the others leave it out.", "The hull is built from a list of measured and predicted phases of these elements, in the same method. Most of those were relaxed by a learned potential and then loosely by DFT, which in a few left the potential's cell as it was.", "In our tests the cohesive energies of 22 transition metals missed by 0.4 eV per atom on average, and a compound carries its elements' errors in proportion.", "The states at the Fermi level are averaged over about 0.1 eV.", "A label such as La1 counts that element's sites, in the structure's order.", "The formation energy is relative to double hcp La, fcc Rh and grey Sn.", "r²SCAN puts grey tin, the reference for Sn, about 0.1 eV per atom too far below white tin, the metal (against the real difference in Mehl et al., arXiv:2010.07168). So a metal's formation energy can be about 0.1 eV too high for each Sn atom, as our fit to measured intermetallics also finds, with a wide scatter. That changes its energy above the hull only where elemental Sn is a competing phase."], "caution": "Some of these results are doubtful; see the notes after them.", "structure": {"cell": {"a": 4.228, "b": 7.743, "c": 15.042}, "sites": [["La", "2a", 0, 0, 0], ["La", "4j", 0.5, 0, 0.3852], ["Rh", "4h", 0, 0.212, 0.5], ["Rh", "4i", 0, 0, 0.2217], ["Sn", "8l", 0, 0.3013, 0.3259]], "relaxed_in": "r²SCAN", "before_relaxation": {"source": "a calculated one from the Alexandria database", "space_group": "Immm", "cell": {"a": 4.259, "b": 7.747, "c": 15.13}, "sites": [["La", "2a", 0, 0, 0], ["La", "4j", 0.5, 0, 0.3846], ["Rh", "4h", 0, 0.2077, 0.5], ["Rh", "4i", 0, 0, 0.2208], ["Sn", "8l", 0, 0.3006, 0.3268]]}}, "values": {"formation_energy_eV_per_atom": -0.836, "energy_above_hull_meV_per_atom": 44, "cohesive_energy_eV_per_atom": 5.07, "band_gap_eV": 0.0, "states_at_fermi_level_per_eV_per_atom": 0.42, "unenhanced_sommerfeld_coefficient_mJ_per_K2_per_mol_of_atoms": 0.99, "density_g_per_cm3": 8.79, "volume_Å3_per_atom": 22.39, "magnetic_order": "none", "formation_energy_with_spin_orbit_eV_per_atom": -0.834, "band_gap_with_spin_orbit_eV": 0.0, "states_at_fermi_level_with_spin_orbit_per_eV_per_atom": 0.42, "dimensions_of_bonding": 3, "is_polar": false, "nearest_neighbours_Å": {"Rh–Sn": 2.71, "La–Rh": 3.07}, "neighbours": {"La1": "6 Rh (4 at 3.07 and 2 at 3.33 Å)", "La2": "6 Rh (4 at 3.19 and 2 at 3.24 Å), 6 Sn (4 at 3.27 and 2 at 3.53 Å) and 1 La at 3.45 Å", "Rh1": "2 Sn at 2.71 Å (150° apart), 6 La (2 at 3.07 and 4 at 3.19 Å) and 1 Rh at 3.28 Å", "Rh2": "6 Sn (4 at 2.71 and 2 at 2.81 Å) and 3 La (2 at 3.24 and 1 at 3.33 Å)", "Sn": "4 Rh (3 at 2.71 and 1 at 2.81 Å), 3 Sn (1 at 3.08 and 2 at 3.21 Å) and 3 La (2 at 3.27 and 1 at 3.53 Å) [2 more La at 3.70 Å]"}, "lowest_mixture_of_other_formulas": [{"formula": "LaRhSn", "space_group": "P-62m", "share_of_atoms": 0.545, "formation_energy_eV_per_atom": -0.937, "structure_is_from": "the Materials Project"}, {"formula": "LaRh2Sn2", "space_group": "P4/nmm", "share_of_atoms": 0.455, "formation_energy_eV_per_atom": -0.813, "structure_is_from": "OQMD"}], "energy_above_that_mixture_meV_per_atom": 44}, "notes_on_the_results": {"notes": ["Learned potentials relaxed some other structures of this formula and put them higher, and DFT didn't calculate them, so one may still be lower.", "The relaxed crystal is itself among the listed phases, one from Alexandria.", "No lower state came from starting with parallel spins."]}, "run_times": {"relaxation_and_ground_state": ["The learned potential PET-MAD, first guess at the structure, which DFT may not use (11 atoms): 9 s on 4 vCPUs (AMD EPYC).", "r²SCAN single point, 5 runs (11 atoms): from 11 s (135 k-points, light settings) to 30 s (384 k-points) on 4 vCPUs (AMD EPYC), summing to 1.7 min.", "r²SCAN relaxation (11 atoms, 160 k-points, 6 steps): 10 s on 16 vCPUs (AMD EPYC).", "r²SCAN single point with band energies (11 atoms, 192 k-points, bands at 171 k-points): 17 s on 16 vCPUs (AMD EPYC).", "r²SCAN single point with density of states (11 atoms, 80 k-points, 640-point k-mesh for the density of states): 12 s on 16 vCPUs (AMD EPYC).", "r²SCAN+SOC single point with density of states (11 atoms, 80 k-points, 640-point k-mesh for the density of states): 35 s on 16 vCPUs (AMD EPYC).", "Together these used 27 vCPU-minutes."]}}